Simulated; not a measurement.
{"formula": "K2PtSe2", "space_group": "Immm", "property": "refractive index and optical absorption", "method": {"name": "r²SCAN+rVV10 by independent particles, moved to HSE06's gap, without excitons, local fields, phonons or spin–orbit coupling", "program": "dft", "known_error": "In our tests on 54 crystals with direct gaps over 1.2 eV, it missed the refractive index measured below the gap by 3% on average, while Abbe numbers were about a quarter too high, and absorption near the edge was often only half the measured."}, "notes": ["If p, d or f levels of Pt form a band edge, spin–orbit coupling mixes them, which can brighten a weak or forbidden transition, though not one that parity forbids, and can shrink the spread between polarisations.", "The onsets share the error of HSE06's gap. In our tests on nine compounds of Pd, Pt or Ir without moments, none an oxide, fluoride or chloride, HSE06 missed the measured gap by 0.3 eV on average, either way.", "Coordinates of k are in the reciprocal axes of the conventional cell.", "The remaining notes are on the crystal's structure and ground state.", "The gap in r²SCAN+rVV10 is typically 20 to 30% too narrow, by our tests."], "caution": "Some of these results are doubtful; see the notes after them.", "structure": {"cell": {"a": 3.749, "b": 7.329, "c": 9.604}, "sites": [["K", "4i", 0, 0, 0.3007], ["Pt", "2b", 0, 0.5, 0.5], ["Se", "4g", 0, 0.2229, 0]], "relaxed_in": "r²SCAN+rVV10", "starting_structure": "a calculated one from the Materials Project"}, "values": {"refractive_index_at_long_wavelengths": 2.38, "electronic_permittivity": 5.67, "refractive_index_at_589_nm": 2.58, "refractive_index_at_589_nm_by_polarisation": {"along a": 2.98, "along b": 2.61, "along c": 2.08}, "birefringence_at_long_wavelengths": 0.686, "birefringence_at_589_nm": 0.907, "abbe_number": null, "onset_of_direct_absorption_at_1_per_μm_eV": 2.82, "onset_above_band_gap_eV": 0.82, "onset_of_direct_absorption_at_10_per_μm_eV": 3.11, "direct_absorption_at_589_nm_per_μm": 0, "efficiency_of_an_ideal_solar_cell_0.5_μm_thick_by_direct_absorption_percent": 5.7}, "ground_state": {"method": "r²SCAN+rVV10", "program": "dft", "energy_above_hull_meV_per_atom": 0, "magnetic_order": "none"}, "notes_on_the_results": {"notes": ["Every transition is moved up by 0.81 eV, which makes the least direct gap 2.63 eV, as in HSE06. The band gap in HSE06 is 2.00 eV, and without phonons nothing is absorbed between the two.", "The transition across r²SCAN+rVV10's least direct gap, at a point near k = (0.23, 0.5, 0.01), is forbidden or nearly so: its Kane energy 2|p|²/m is under 0.01 eV. The first transition at that point whose mean Kane energy is 1 eV or more lies 1.24 eV higher.", "Some polarisation reaches 1 per μm at 2.66 eV, and at 3.47 eV all of them do, a spread of 0.81 eV. By axis, it is first reached at 2.88 eV along a, 2.66 eV along b and 3.47 eV along c. In between, the strongest absorption falls back to 1.2 per μm, at 2.79 eV.", "Up to 10 eV, the mean ε₂, smoothed, has peaks of 11 at 3.9 eV and 8.3 at 6.2 eV.", "The mean index rises by 0.2215 from 656 to 486 nm, for an Abbe number of 7.2, which doesn't count, since the crystal absorbs at or near those wavelengths.", "Sunlight (AM1.5G) offers 14.6 mA/cm² above the band gap of 2.00 eV, of which a film 500 nm thick on a mirror, with no reflection at its front, absorbs 3.7 by direct transitions. With only the radiative loss of a perfect absorber with that gap, a film's efficiency would be 5.7%. With so indirect a gap a real film also absorbs with a phonon's help, as silicon does, and could be far more efficient.", "Spin–orbit coupling, which is left out, narrows the least direct gap by 0.11 eV, and may move the onsets by as much.", "The remaining notes are on the crystal's structure and ground state.", "Learned potentials relaxed some other structures of this formula and put them higher, and DFT didn't calculate them, so one may still be lower."]}, "run_times": {"this_property": ["HSE06 single point with band energies (5 atoms, 135 k-points, bands at 10 k-points): 14 s on 16 vCPUs (AMD EPYC).", "r²SCAN+rVV10 single point with independent-particle optics, 2 runs (5 atoms, 135 k-points): 8 s (1 k-point for the optics, 15 empty bands) and 87 s (30 empty bands) on 4 vCPUs (AMD EPYC).", "Together these used 10 vCPU-minutes."]}}